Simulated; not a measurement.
{"material": "amorphous SiO₂/largely crystalline HfO₂ with an oxide layer of 50% Mg and 50% Zr", "family": "dipole layers between amorphous silica and largely crystalline hafnia", "design": {"dopant": "Zr", "codopant": "Mg", "share": 50}, "added_cations_1e14_per_cm2": {"Mg": 3.63, "Zr": 3.63}, "method": "Learned potentials made this structure. NEP89 quenched the two films, and PET-MAD relaxed them, and then, with every mass set to 25 u, melted the middle of the stack at 5000 K, held it at 3200 K for 4.5 ps, cooled it to 1400 K in 9 ps and then to 100 K, and relaxed it. r²SCAN at 500 eV (PAW, Γ point, dipole correction) then relaxed it for up to 12 steps, towards 0.12 eV/Å. Atoms tagged 0 stayed where the potentials put them, and those tagged 2 moved as one body. The undoped stacks' and crystalline oxides' values were calculated beforehand in the DFT code, with the same PAW files. A threshold shift is the vacuum step of a blank, which is the same stack with a layer of HfO₂, less this stack's.", "check_against_measurements": "This method missed its check: for six elements, differences between mean shifts were 0.32 V off, where 0.25 was allowed and predicting no change gives 0.44. That supports a large change's direction, and not its size. The other quantities are unchecked. No measured shift was compared for Zr.", "limits": "There is no silicon channel, gate metal or fixed charge, and the layer was put at the interface by hand. The potentials have no explicit long-range electrostatics. PET-MAD's energies favour large dipoles more than r²SCAN's do, so it probably exaggerates differences between layers. The slab's free faces can set its gap. The melt's height is fixed by an assumed volume for each oxide, which the added thickness mostly repeats.", "note": "This is one small glass. Its step scatters from glass to glass by 0.6 to 1.2 V, depending on the layer, so only the mean of many is a prediction. A state's shares are as the DFT code divides it among the atoms, and another division would give other shares.", "zero_of_the_shifts": "The blank only adds HfO₂ to HfO₂, which should shift nothing, yet its vacuum step lies 0.26 ± 0.05 V from that of the stack with no layer, for an unknown cause. So the zero of these shifts is unsure by about that much, and those from the blank were mostly more negative than the measured ones. This layer's mean shift is negative from the blank and positive from the stack with no layer, so the calculation doesn't show which way it moves a threshold.", "threshold_shift_of_all_cells_V": {"mean": -0.186, "standard_error": 0.068, "cells": 127, "mean_from_the_stack_with_no_layer": 0.075}, "r2SCAN": {"vacuum_step_hafnia_less_silica_eV": -1.44, "slab_gap_eV": 3.513, "highest_filled_state_shares": {"Si": 0.01, "O": 0.93, "Hf": 0.05, "Zr": 0.01, "Mg": 0.01}, "lowest_empty_state_shares": {"Si": 0.0, "O": 0.39, "Hf": 0.61, "Zr": 0.0, "Mg": 0.0}, "threshold_shift_V": 0.28, "largest_force_left_eV_per_angstrom": 0.226, "dopants": {"Mg": {"effective_coordination_number": 4.28, "oxygen_bond_angstrom": 1.991, "share_of_its_oxygens_on_Si": 0.44, "share_of_its_oxygens_on_Hf": 0.5}, "Zr": {"effective_coordination_number": 4.74, "oxygen_bond_angstrom": 2.066, "share_of_its_oxygens_on_Si": 0.35, "share_of_its_oxygens_on_Hf": 0.59}}, "Si_O_Si_bridges": 42, "oxygens_on_one_Si": 12, "O_O_bonds": 0}, "structure_from_the_learned_potentials": {"cell_angstrom": [10.5, 10.5, 29.0], "elements": "Si Si O O Si O Si O Si Si O O O O O O Si O O Si O O Si O O O O O Si O O O O Si O O Si Si O O Si O Si Si O O Si Si O O O O O O Si O O O O O O O Si O O Si O Si Si O O Si O O O O O O Hf O Hf O O O Hf O O O O O O O Hf O O Hf O O O Hf O Hf Hf Hf Hf O Hf O Hf Hf O Hf O O O O O Hf O O Hf Hf O O Hf Hf O O O O O O O O O Hf Hf O O O Hf O Hf Hf O O O Zr O Mg O Mg O O Zr O O Zr Mg O Mg O O Zr", "tags": "01010000111000011101111001001111111001100001110001010110001110011110111022211112211121111122122211112122122121122121211221212111121112221121111211111111111111111111", "positions_angstrom": [[4.026, 0.804, 6.196], [8.049, 2.771, 12.345], [7.85, 9.579, 5.35], [7.613, 6.541, 10.382], [6.425, 9.243, 6.108], [7.815, 1.216, 8.564], [9.622, 6.257, 6.025], [5.628, 2.714, 8.843], [3.652, 9.626, 13.284], [2.576, 2.775, 10.868], [8.401, 6.961, 13.015], [0.784, 2.546, 5.505], [5.471, 4.987, 5.556], [0.204, 5.222, 5.325], [9.85, 6.064, 7.644], [5.726, 7.953, 9.454], [6.607, 1.634, 9.645], [1.783, 9.901, 9.53], [6.724, 6.075, 7.617], [6.451, 6.491, 9.208], [10.201, 4.326, 9.597], [3.536, 3.894, 10.215], [10.419, 4.385, 11.181], [9.876, 7.841, 5.678], [8.093, 5.905, 5.516], [3.012, 9.676, 11.809], [2.8, 4.302, 5.444], [1.184, 4.244, 7.518], [7.243, 7.014, 11.952], [5.849, 0.209, 10.105], [1.284, 6.421, 9.262], [2.247, 1.837, 9.585], [7.047, 3.418, 13.414], [4.707, 4.048, 9.128], [5.544, 5.266, 9.735], [3.598, 0.368, 7.729], [8.024, 10.09, 8.473], [1.375, 6.907, 10.819], [4.721, 0.323, 13.46], [4.524, 2.376, 6.04], [1.084, 0.961, 5.808], [5.212, 10.276, 5.724], [9.383, 9.387, 5.92], [0.017, 0.882, 13.286], [9.093, 3.92, 11.914], [3.198, 2.376, 12.288], [1.238, 4.073, 5.906], [2.177, 0.593, 8.518], [4.113, 4.438, 7.697], [2.474, 9.729, 14.382], [6.049, 7.687, 5.709], [2.897, 6.91, 11.09], [2.629, 0.649, 5.328], [6.554, 8.563, 11.821], [4.881, 1.432, 14.621], [6.734, 9.429, 7.71], [9.28, 9.691, 7.525], [1.032, 0.646, 7.396], [7.248, 2.261, 11.01], [1.205, 3.446, 11.529], [0.693, 8.337, 11.185], [10.432, 10.447, 5.227], [4.257, 4.004, 6.139], [8.997, 1.551, 13.009], [5.952, 6.192, 12.532], [1.533, 9.707, 11.117], [8.022, 9.386, 9.904], [0.467, 5.274, 8.538], [6.436, 9.17, 10.331], [10.135, 10.317, 14.46], [0.633, 0.35, 11.883], [6.55, 6.152, 6.023], [5.477, 9.575, 22.961], [7.942, 8.156, 21.619], [2.927, 9.698, 23.075], [1.425, 8.981, 16.505], [10.47, 1.088, 16.851], [0.232, 1.038, 21.067], [10.252, 4.049, 15.825], [10.45, 9.726, 23.118], [9.778, 1.152, 22.765], [0.507, 4.461, 14.032], [0.132, 7.96, 21.047], [3.818, 1.02, 15.829], [9.546, 4.489, 22.632], [10.238, 4.591, 17.934], [6.45, 1.43, 15.029], [4.258, 8.148, 13.722], [5.334, 0.158, 18.425], [10.433, 4.52, 20.87], [3.038, 6.356, 23.002], [7.967, 4.304, 21.448], [1.932, 4.593, 18.072], [0.542, 2.815, 22.911], [8.411, 6.181, 23.092], [6.698, 9.76, 21.392], [4.601, 8.03, 16.273], [9.291, 5.818, 15.699], [5.388, 4.863, 20.899], [2.536, 7.739, 15.299], [5.506, 1.1, 21.156], [5.115, 8.153, 18.327], [4.182, 8.038, 22.513], [1.872, 2.811, 21.386], [0.473, 1.182, 18.77], [2.694, 8.065, 21.099], [1.583, 9.762, 21.468], [2.085, 6.424, 16.899], [4.234, 0.852, 22.765], [1.54, 0.411, 15.85], [1.63, 6.176, 19.365], [9.604, 7.831, 22.67], [0.351, 6.241, 22.974], [5.455, 8.172, 20.667], [2.772, 4.603, 21.158], [9.132, 2.069, 19.04], [5.759, 1.542, 23.773], [5.645, 4.387, 18.83], [1.428, 2.893, 19.344], [8.629, 2.761, 23.474], [6.908, 6.13, 21.575], [7.2, 1.138, 18.684], [8.017, 0.671, 22.044], [3.796, 3.574, 18.438], [4.301, 4.739, 22.667], [8.799, 4.039, 19.458], [9.853, 7.666, 18.198], [3.286, 8.599, 18.585], [7.01, 7.614, 17.049], [3.458, 2.816, 22.836], [0.736, 9.718, 19.382], [7.921, 0.345, 17.081], [7.886, 6.002, 19.583], [5.53, 6.568, 22.949], [2.712, 0.947, 21.244], [1.665, 6.266, 21.404], [8.506, 6.415, 17.466], [6.926, 2.978, 19.708], [5.99, 4.094, 23.453], [5.886, 2.628, 17.34], [4.129, 1.558, 17.756], [1.757, 3.665, 16.25], [1.461, 7.921, 18.271], [6.819, 2.609, 22.534], [7.515, 4.517, 17.607], [1.286, 7.189, 14.069], [3.498, 5.169, 13.496], [2.375, 3.625, 13.804], [1.125, 1.751, 14.15], [9.324, 8.793, 19.66], [6.189, 5.396, 15.225], [4.095, 6.686, 12.404], [8.727, 2.803, 15.575], [2.281, 0.869, 17.779], [6.877, 3.524, 15.7], [5.051, 6.211, 18.47], [0.331, 5.888, 11.643], [6.146, 7.527, 15.126], [10.115, 6.359, 13.646], [7.235, 9.154, 14.779], [5.421, 4.562, 13.469], [4.553, 3.017, 14.501], [7.758, 9.965, 19.632], [8.202, 0.291, 15.204]]}, "structure_after_r2SCAN": {"cell_angstrom": [10.5, 10.5, 29.0], "elements": "Si Si O O Si O Si O Si Si O O O O O O Si O O Si O O Si O O O O O Si O O O O Si O O Si Si O O Si O Si Si O O Si Si O O O O O O Si O O O O O O O Si O O Si O Si Si O O Si O O O O O O Hf O Hf O O O Hf O O O O O O O Hf O O Hf O O O Hf O Hf Hf Hf Hf O Hf O Hf Hf O Hf O O O O O Hf O O Hf Hf O O Hf Hf O O O O O O O O O Hf Hf O O O Hf O Hf Hf O O O Zr O Mg O Mg O O Zr O O Zr Mg O Mg O O Zr", "tags": "01010000111000011101111001001111111001100001110001010110001110011110111022211112211121111122122211112122122121122121211221212111121112221121111211111111111111111111", "positions_angstrom": [[4.026, 0.804, 6.196], [8.132, 2.584, 12.304], [7.85, 9.579, 5.35], [7.648, 6.432, 10.385], [6.425, 9.243, 6.108], [7.815, 1.216, 8.564], [9.622, 6.257, 6.025], [5.628, 2.714, 8.843], [3.716, 9.359, 13.147], [2.586, 2.727, 10.867], [8.491, 6.756, 13.037], [0.784, 2.546, 5.505], [5.471, 4.987, 5.556], [0.204, 5.222, 5.325], [9.85, 6.064, 7.644], [5.776, 7.916, 9.479], [6.596, 1.601, 9.629], [1.792, 9.848, 9.469], [6.724, 6.075, 7.617], [6.478, 6.452, 9.212], [10.121, 4.325, 9.542], [3.564, 3.852, 10.245], [10.402, 4.269, 11.112], [9.876, 7.841, 5.678], [8.093, 5.905, 5.516], [3.115, 9.462, 11.659], [2.8, 4.302, 5.444], [1.184, 4.244, 7.518], [7.344, 6.887, 11.967], [5.886, 0.154, 10.124], [1.317, 6.357, 9.304], [2.306, 1.8, 9.576], [7.144, 3.15, 13.426], [4.7, 4.036, 9.129], [5.522, 5.266, 9.748], [3.598, 0.368, 7.729], [8.024, 10.09, 8.473], [1.36, 6.763, 10.89], [4.751, 0.091, 13.316], [4.524, 2.376, 6.04], [1.084, 0.961, 5.808], [5.212, 10.276, 5.724], [9.383, 9.387, 5.92], [0.102, 0.699, 13.234], [9.122, 3.796, 11.925], [3.202, 2.324, 12.29], [1.238, 4.073, 5.906], [2.177, 0.593, 8.518], [4.113, 4.438, 7.697], [2.505, 9.433, 14.21], [6.049, 7.687, 5.709], [2.86, 6.66, 11.229], [2.629, 0.649, 5.328], [6.663, 8.438, 11.824], [4.967, 1.135, 14.517], [6.734, 9.429, 7.71], [9.28, 9.691, 7.525], [1.032, 0.646, 7.396], [7.261, 2.199, 10.986], [1.157, 3.306, 11.374], [0.739, 8.23, 11.167], [10.432, 10.447, 5.227], [4.257, 4.004, 6.139], [9.098, 1.342, 12.858], [6.084, 6.041, 12.637], [1.607, 9.573, 11.044], [8.062, 9.364, 9.897], [0.467, 5.274, 8.538], [6.498, 9.116, 10.359], [10.211, 10.093, 14.377], [0.774, 0.229, 11.846], [6.55, 6.152, 6.023], [5.691, 9.06, 22.844], [8.157, 7.641, 21.502], [3.141, 9.183, 22.958], [1.576, 8.617, 16.393], [10.845, 1.186, 16.735], [0.464, 0.553, 20.96], [10.465, 3.301, 15.791], [10.664, 9.211, 23.001], [9.993, 0.637, 22.648], [0.641, 4.1, 14.065], [0.335, 7.438, 20.927], [3.909, 0.674, 15.713], [9.76, 3.974, 22.515], [10.492, 4.003, 17.818], [6.521, 1.052, 14.94], [4.321, 7.904, 13.613], [5.538, -0.351, 18.248], [10.653, 4.012, 20.76], [3.252, 5.841, 22.885], [8.181, 3.789, 21.331], [2.135, 4.164, 17.954], [0.756, 2.3, 22.794], [8.626, 5.666, 22.976], [6.912, 9.245, 21.275], [4.707, 7.571, 16.183], [9.303, 5.076, 15.648], [5.599, 4.34, 20.793], [2.613, 7.329, 15.113], [5.721, 0.584, 21.039], [5.271, 7.657, 18.195], [4.396, 7.523, 22.396], [2.086, 2.296, 21.269], [0.68, 0.752, 18.68], [2.909, 7.55, 20.982], [1.797, 9.246, 21.351], [2.238, 6.016, 16.751], [4.448, 0.337, 22.648], [1.72, 0.047, 15.751], [1.84, 5.71, 19.238], [9.818, 7.316, 22.553], [0.566, 5.726, 22.857], [5.653, 7.659, 20.562], [2.986, 4.088, 21.041], [9.32, 1.554, 18.963], [5.974, 1.027, 23.656], [5.804, 3.867, 18.745], [1.659, 2.395, 19.249], [8.843, 2.246, 23.357], [7.122, 5.615, 21.458], [7.399, 0.637, 18.532], [8.232, 0.156, 21.927], [3.965, 3.066, 18.357], [4.515, 4.224, 22.55], [8.985, 3.528, 19.349], [10.021, 7.126, 18.047], [3.45, 8.097, 18.518], [7.159, 7.153, 16.938], [3.672, 2.301, 22.719], [0.867, 9.24, 19.252], [8.279, -0.105, 16.961], [8.101, 5.512, 19.486], [5.744, 6.053, 22.832], [2.926, 0.432, 21.127], [1.879, 5.75, 21.287], [8.62, 5.913, 17.342], [7.115, 2.452, 19.616], [6.204, 3.579, 23.336], [6.056, 2.137, 17.252], [4.29, 1.065, 17.672], [2.098, 3.298, 16.095], [1.623, 7.467, 18.112], [7.033, 2.094, 22.417], [7.702, 3.994, 17.574], [1.187, 6.865, 14.082], [3.642, 5.073, 13.688], [2.537, 3.454, 13.945], [1.179, 1.545, 14.153], [9.5, 8.261, 19.526], [6.336, 5.01, 15.251], [4.223, 6.41, 12.338], [8.805, 2.239, 15.439], [2.476, 0.3, 17.705], [7.056, 3.137, 15.634], [5.231, 5.695, 18.372], [0.303, 5.74, 11.658], [6.235, 7.117, 15.01], [10.08, 5.877, 13.752], [7.261, 8.778, 14.71], [5.548, 4.326, 13.52], [4.686, 2.726, 14.46], [7.921, 9.452, 19.488], [8.256, -0.091, 15.059]]}, "run_times": ["melt and quench of 2 cells with the learned potential PET-MAD, 64 runs (164 atoms): 2,145 to 4,724 s each on 4 vCPUs (AMD EPYC, Intel Xeon).", "r²SCAN relaxation, 127 runs (164 atoms): 98 to 1,416 s each on 16 vCPUs (AMD EPYC, Intel Xeon).", "HSE06 single point, 4 runs (164 atoms): 370 to 740 s each on 16 vCPUs (AMD EPYC, Intel Xeon)."]}